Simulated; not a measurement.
{"formula": "La2Pt4As3P", "space_group": "P-4m2", "property": "optical response and colour of a metal", "method": {"name": "r²SCAN", "program": "dft", "known_error": "In our tests on 21 metals, its reflectance near 633 nm missed the measured one by 4 percentage points in the median, but by 19 to 28 in copper, TiN and AuAl₂, and in an earlier test by 38 in VN."}, "notes": ["The spectrum is that of independent particles, without local fields or spin–orbit coupling. The free electrons' damping isn't calculated, but taken as 0.1 eV. The transitions between bands are smeared by 0.1 eV, and their lifetimes, which would smooth peaks and dips, are left out.", "A reflectance is a flat surface's at normal incidence, and the colour is that of its mirror reflection in daylight. They and ε are means over polarisations. The film is free-standing and has that mean ε, and the sunlight is AM1.5G. The sphere is far smaller than the wavelength, and a value for a range is a mean over photon energy.", "r²SCAN misplaces the f levels of La, so the transitions from or to them are unreliable.", "The lowest plasmon is taken as the first energy at which ε₁ rises through zero with an ε₂ under 2, or under 5 if that zero is sharp. The strongest peak of energy loss can lie far higher. Over 8 eV ε₁ often grazes zero, so the plasmon can be many eV wide, and another zero could have counted. Its energy hasn't been tested against measurement."], "structure": {"cell": {"a": 4.473, "c": 9.69}, "sites": [["La", "2g", 0, 0.5, 0.2519], ["Pt", "1a", 0, 0, 0], ["Pt", "1b", 0.5, 0.5, 0], ["Pt", "2g", 0, 0.5, 0.6086], ["As", "1c", 0.5, 0.5, 0.5], ["As", "2g", 0, 0.5, 0.8676], ["P", "1d", 0, 0, 0.5]], "relaxed_in": "r²SCAN", "starting_structure": "a calculated one from the Alexandria database"}, "values": {"unscreened_plasma_energy_of_free_electrons_eV": 3.82, "least_unscreened_plasma_energy_over_polarisations_eV": 2.78, "polarisation_of_plasmon_and_onset": "across c", "lowest_plasmon_eV": 13.45, "interband_onset_eV": null, "reflectance_percent": {"450 nm": 45, "550 nm": 44, "633 nm": 45, "650 nm": 46}, "permittivity_at_633_nm": {"ε1": 3.1, "ε2": 15}, "interband_ε2": {"0.5 eV": 43, "0.75 eV": 35, "1 eV": 31, "1.25 eV": 23, "1.5 eV": 14, "2 eV": 14, "3 eV": 12, "5 eV": 8.3}, "colour_CIELAB": {"L*": 72, "a*": 0, "b*": 0, "C*": 0}, "sunlight_absorbed_by_an_opaque_piece_percent": 48, "daylight_through_a_10_nm_film_percent": 30, "width_of_hyperbolic_range_eV": 0.0, "absorption_of_a_small_sphere_in_water_um2_per_um3": {"400 to 700 nm": 15, "700 to 1350 nm": 7.2}, "mean_interband_ε2_from_800_to_2500_nm": 29}, "ground_state": {"method": "r²SCAN", "program": "dft", "energy_above_hull_meV_per_atom": 91, "magnetic_order": "none"}, "notes_on_the_results": {"notes": ["The free electrons' plasma energy is 3.82 eV (4.3 across c and 2.8 along c). The plasmon is given for light polarised across c, where the crystal conducts best. That polarisation's ε₁ first rises through zero at 1.47 eV, but with an ε₂ of 14 that is too damped to count as a plasmon. The lowest zero that is sharp, or has little loss, is the plasmon at 13.45 eV.", "For light polarised across c, the ε₂ of the transitions between bands is already over 1 at 0.3 eV, the lowest energy that is looked at, so no onset is given. A clear window, in which it stays under 1 just above the plasmon, is looked for only where the plasmon lies under 5 eV.", "The absorption of a small sphere of it in water has no strong, clear peak between 0.5 and 5 eV, but rises to 49 μm² per μm³ by 5 eV. The sphere's plasmon needs ε₁ near −3.5 and a small ε₂.", "From 0.49 eV to 1.26 eV, ε₁ is negative for one polarisation and positive for another, and that is the widest of several such stretches. But to count as hyperbolic it has to be larger in size than ε₂ in both, and no such range is 0.05 eV wide. Within that stretch it comes nearest at 0.64 eV, where ε is −27 + 51i across c and 16 + 30i along c."]}, "run_times": {"this_property": ["r²SCAN single point with independent-particle optics (10 atoms, 294 k-points, 147-point k-mesh for the optics, 174 bands, k·p interpolation between the k-points): 2.1 min on 4 vCPUs (AMD EPYC)."]}}